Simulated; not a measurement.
{"formula": "KMgInP2", "space_group": "C2/m", "property": "orbital make-up of the electronic states", "method": {"name": "r²SCAN+rVV10, with Löwdin's projections of the states", "program": "our DFT code", "known_error": "In our tests on 61 crystals, our DFT code and VASP agreed within 0.05 eV on a centre and 1 point on a share nine times in ten, but another choice of orbitals often changes a share by 10 to 60% of itself, and typically moves a centre by 0.1 eV, or by 0.3 for an early metal's d and 0.7 for a metal's p."}, "notes": ["Our DFT code projects the states on free atoms' orbitals, made orthogonal by Löwdin's method, and our own script averages over energy, so counts and shares are approximate.", "A shell's centre is the mean energy of the middle 80% of its filled states, over all its element's atoms, and its marks are the means around their 10% and 90% points. Its count includes its share of the bonds, so a formally empty shell has one too.", "Energies are from the valence-band top, and states are counted down to −17 eV. A shell may have gaps between its marks, so its centre is a mean and needn't be a level. Weight in a distant band can pull a mark far out, and the centre too.", "The shares of the highest filled and the lowest empty state are means over any states that are degenerate with them. Those within 0.3 eV can differ, since a flatter band nearby can outweigh that state.", "These states are calculated without spin–orbit coupling, which would split In 5p.", "The remaining notes are on the crystal's structure and ground state.", "The gap in r²SCAN+rVV10 is typically 20 to 30% too narrow, by our tests."], "caution": "Some of these results are doubtful; see the notes after them.", "values": {"filled_shells": {"K 3p": {"electrons_per_atom": 6.0, "centre_eV": -14.01, "lower_mark_eV": -14.1, "upper_mark_eV": -14.0}, "In 5s": {"electrons_per_atom": 1.1, "centre_eV": -5.88, "lower_mark_eV": -10.3, "upper_mark_eV": -3.2}, "In 5p": {"electrons_per_atom": 1.8, "centre_eV": null, "lower_mark_eV": null, "upper_mark_eV": -1.1}, "P 3p": {"electrons_per_atom": 4.4, "centre_eV": -1.66, "lower_mark_eV": -4.2, "upper_mark_eV": -0.4}}, "shares_within_0.3_eV_of_the_valence_band_top_percent": {"P 3p": 94, "In 5p": 2, "the rest": 4}, "shares_within_0.3_eV_of_the_conduction_band_bottom_percent": {"In 5s": 22, "P 3p": 17, "In 5p": 12, "the rest": 48}, "shares_of_the_highest_filled_state_percent": {"P 3p": 96, "In 5p": 2, "the rest": 3}, "shares_of_the_lowest_empty_state_percent": {"In 5s": 21, "P 3p": 13, "In 5p": 8, "the rest": 58}}, "structure": {"cell": {"a": 13.604, "b": 4.264, "c": 9.459, "beta": 98.44}, "sites": [["K", "4i", 0.1553, 0, 0.1572], ["Mg", "4i", 0.1824, 0, 0.5686], ["In", "4i", 0.45, 0, 0.309], ["P", "4i", 0.1246, 0, 0.8143], ["P", "4i", 0.3707, 0, 0.5667]], "relaxed_in": "r²SCAN+rVV10", "starting_structure": "a calculated one from the Alexandria database"}, "ground_state": {"method": "r²SCAN+rVV10", "program": "our DFT code", "energy_above_hull_meV_per_atom": 37, "magnetic_order": "none"}, "notes_on_the_results": {"notes": ["Part of In 5p lies far down, among the s bands, which pull its lower mark down to −9.6 eV, and can pull its centre too, which comes out at −4.23 eV, so neither is given as a value.", "The highest energy at which K 3p holds most of the states is −13.91 eV, and the next band begins 2.95 eV above that.", "The rest of the states lies in shells that aren't named, such as most elements' outer s, or in no orbital, as between the atoms. At the conduction-band bottom it is so large that the named shells are a poor description. Most metals' empty p shells aren't projected on, so their neighbours' counts and shares take in part of that weight."]}, "run_times": {"this_property": ["Our DFT code, r²SCAN+rVV10 single point with density of states (10 atoms, 108 k-points, 1,176-point k-mesh for the density of states): 45 s on 16 vCPUs (Intel Xeon)."]}}